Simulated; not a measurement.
{"formula": "Sc4RuCu2Ga", "space_group": "R-3m", "property": "surface energy and work function", "of": {"face": "(0 0 0 1)", "termination": "half a plane of Ga, with Sc at 1.05 Å beneath it as cut"}, "method": {"name": "r²SCAN on a slab", "program": "dft", "known_error": "In our r²SCAN tests, work functions were 0.2 eV too low on average and up to 0.7 (37 faces of 16 crystals), and five elements' mean surface energies within 21% of measurement; compounds' are untested."}, "notes": ["The surface stress is rough: in our test on one face of a metal, it went from 0.8 to 1.9 N/m with the mesh and the thickness.", "The cut leaves half of one plane on each side, and a face that ends in a whole plane can have very different values.", "The cut breaks 21.9 Sc–Ga (2.85 to 2.91 Å), 16.4 Cu–Ga (3.24 Å), 16.4 Sc–Sc (3.38 Å) and 10.9 Sc–Cu (2.91 Å) bonds per nm², for the two new faces together.", "The slab is bare and stoichiometric. A learned potential (PET-OMat) chose its cut and starting positions, from which r²SCAN relaxed it. A reconstruction may have been missed, and no other thickness was tried."], "values": {"surface_energy_J_per_m2": 1.68, "work_function_eV": 3.83, "tensile_surface_stress_averaged_over_directions_N_per_m": 1.4, "outer_atoms_move_out_from_slab_middle_A": {"Ga": -0.27}}, "structure": {"cell": {"a": 4.596, "c": 22.612}, "sites": [["Sc", "6c", 0, 0, 0.1203], ["Sc", "6c", 0, 0, 0.3714], ["Ru", "3a", 0, 0, 0], ["Cu", "6c", 0, 0, 0.249], ["Ga", "3b", 0, 0, 0.5]], "relaxed_in": "r²SCAN", "starting_structure": "a calculated one from the Alexandria database", "slab": {"atoms": 32, "thickness_A": 15.1, "surface_cell": {"a": 4.6, "b": 7.96, "gamma": 90.0}}}, "ground_state": {"method": "r²SCAN", "program": "dft", "energy_above_hull_meV_per_atom": 0, "magnetic_order": "none"}, "notes_on_the_results": {"notes": ["Another cut of this face gives 1.57 J/m², as the mean of its two sides."]}, "run_times": {"this_property": ["The learned potential PET-OMat, first guess at the structure, which DFT may not use (8 atoms): 6 s on 4 vCPUs (AMD EPYC).", "The learned potential PET-OMat, screening and relaxations of candidate slabs, 3 runs (at most 112 atoms): from 33 s (1 face) to 3.0 min (15 faces) on 16 vCPUs (AMD EPYC), summing to 4.3 min.", "r²SCAN relaxation in a fixed cell, 6 runs (cell with vacuum): from 22 s (16 atoms, 64 k-points, 5 steps) to 1.9 min (48 atoms, 20 k-points, 6 steps) on 16 vCPUs, summing to 6.5 min.", "r²SCAN single point, 7 runs: from 41 s (32 atoms, 84 k-points, cell with vacuum) to 75 s (48 atoms, 42 k-points, cell with vacuum) on 16 vCPUs, summing to 6.5 min.", "r²SCAN single point, 4 runs: from 36 s (16 atoms, 144 k-points, cell with vacuum) to 84 s (8 atoms, 1,428 k-points) on 4 vCPUs (AMD EPYC), summing to 4.0 min.", "Together these used 4.9 vCPU-hours.", "These runs were for 6 cuts of its faces together."]}}